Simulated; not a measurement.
{"series": "The ions of WF₃₋ₙ(OH)ₙ, in the gas", "what_changes": "the number of F ligands that OH replaces, n", "about": "These values are gathered from the members' own records, and the series may have further members that aren't given here. A pair of members is compared in the methods that have both. The methods disagree on it if two put it in opposite orders, each by more than any stated margin, and it's otherwise too close to tell if one is within that margin. Signs are counted likewise. A percentage is null where the mean size is within the margin. Agreement between methods doesn't show that they're right.", "quantities": [{"quantity": "the vertical ionisation energy, in eV", "methods_and_checks": ["Single points in PySCF, in a triple-zeta basis with diffuse functions (quadruple zeta for CCSD(T)), on ωB97X-D3(BJ) structures, with a shared spin–orbit shift and, unless the value is vertical, zero-point energy. A member may never have been made. The check that follows covers only the members that are marked as within it. On 24 measured vertical ionisation energies of transition metals' compounds (d⁰ and d¹⁰ halides and oxides, metallocenes and two carbonyls), ωB97M-V is off by a mean of 0.22 eV (2.3%), which passes the limit of 5% that was set beforehand, as do its trends."], "members": [{"member": "WF3", "note": "The doublet of WF3 lies too close to its quartet to be sure of its spin.", "ωB97M-V": 9.07, "PBE0-D3(BJ)": 9.12, "r²SCAN-D4": 8.92, "B2GP-PLYP-D3(BJ)": 9.0, "CCSD(T)": 9.04}, {"member": "WF2(OH)", "note": "The doublet of WF2(OH) lies too close to its quartet to be sure of its spin.", "ωB97M-V": 8.52, "PBE0-D3(BJ)": 8.56, "r²SCAN-D4": 8.37, "B2GP-PLYP-D3(BJ)": 8.44, "CCSD(T)": 8.49}, {"member": "W(OH)3", "note": "The doublet of W(OH)3 lies too close to its quartet to be sure of its spin.", "ωB97M-V": 7.68, "PBE0-D3(BJ)": 7.7, "r²SCAN-D4": 7.55, "B2GP-PLYP-D3(BJ)": 7.59, "CCSD(T)": 7.67}], "agreement": {"margin": 0.05, "all methods": {"on_each_member's_sign": {"agree": 3, "disagree": 0}, "on_each_pair's_order": {"agree": 3, "disagree": 0}}, "PBE0-D3(BJ) against ωB97M-V": {"on_each_member's_sign": {"agree": 3, "disagree": 0}, "on_each_pair's_order": {"agree": 3, "disagree": 0}, "mean_difference": 0.0367, "mean_absolute_difference_as_percent_of_the_mean_size": 0.4, "mean_absolute_difference_in_changes_between_members_as_percent_of_their_mean_size": 2.2}, "r²SCAN-D4 against ωB97M-V": {"on_each_member's_sign": {"agree": 3, "disagree": 0}, "on_each_pair's_order": {"agree": 3, "disagree": 0}, "mean_difference": -0.143, "mean_absolute_difference_as_percent_of_the_mean_size": 1.7, "mean_absolute_difference_in_changes_between_members_as_percent_of_their_mean_size": 1.4}, "B2GP-PLYP-D3(BJ) against ωB97M-V": {"on_each_member's_sign": {"agree": 3, "disagree": 0}, "on_each_pair's_order": {"agree": 3, "disagree": 0}, "mean_difference": -0.08, "mean_absolute_difference_as_percent_of_the_mean_size": 0.9, "mean_absolute_difference_in_changes_between_members_as_percent_of_their_mean_size": 1.4}, "CCSD(T) against ωB97M-V": {"on_each_member's_sign": {"agree": 3, "disagree": 0}, "on_each_pair's_order": {"agree": 3, "disagree": 0}, "mean_difference": -0.0233, "mean_absolute_difference_as_percent_of_the_mean_size": 0.3, "mean_absolute_difference_in_changes_between_members_as_percent_of_their_mean_size": 1.4}}}, {"quantity": "the adiabatic ionisation energy, in eV", "methods_and_checks": ["Single points in PySCF, in a triple-zeta basis with diffuse functions (quadruple zeta for CCSD(T)), on ωB97X-D3(BJ) structures, with a shared spin–orbit shift and, unless the value is vertical, zero-point energy. A member may never have been made. Each ion has the lowest form that any start reached. Other isomers weren't searched for, and may lie lower. The check that follows covers only the members that are marked as within it. On 23 measured adiabatic ionisation energies of transition metals' compounds (small oxides, carbonyls, Cp compounds and three monofluorides), ωB97M-V is off by a mean of 0.22 eV (2.9%), which passes the limit of 5% that was set beforehand, as do its trends."], "members": [{"member": "WF3", "note": "The methods disagree on the spin of WF3⁺: the triplet is lower in PBE0-D3(BJ) and B2GP-PLYP-D3(BJ), by up to 0.09 eV. The relaxed WF3⁺ is taken as the singlet in every method. The spin–orbit shift, which is only rough for a transition metal's ions, is 0.30 eV for this value. Its own record has more doubts.", "ωB97M-V": 8.37, "PBE0-D3(BJ)": 8.52, "r²SCAN-D4": 8.28, "B2GP-PLYP-D3(BJ)": 8.43, "CCSD(T)": 8.51}, {"member": "WF2(OH)", "note": "The methods disagree on the spin of WF2(OH)⁺: the triplet is lower in PBE0-D3(BJ), by up to 0.03 eV. The relaxed WF2(OH)⁺ is taken as the singlet in every method. The doublet of WF2(OH) lies too close to its quartet to be sure of its spin. Its own record has more doubts.", "ωB97M-V": 7.57, "PBE0-D3(BJ)": 7.74, "r²SCAN-D4": 7.54, "B2GP-PLYP-D3(BJ)": 7.62, "CCSD(T)": 7.71}, {"member": "W(OH)3", "note": "The doublet of W(OH)3 lies too close to its quartet to be sure of its spin.", "ωB97M-V": 6.21, "PBE0-D3(BJ)": 6.46, "r²SCAN-D4": 6.38, "B2GP-PLYP-D3(BJ)": 6.19, "CCSD(T)": 6.3}], "agreement": {"margin": 0.05, "all methods": {"on_each_member's_sign": {"agree": 3, "disagree": 0}, "on_each_pair's_order": {"agree": 3, "disagree": 0}}, "PBE0-D3(BJ) against ωB97M-V": {"on_each_member's_sign": {"agree": 3, "disagree": 0}, "on_each_pair's_order": {"agree": 3, "disagree": 0}, "mean_difference": 0.19, "mean_absolute_difference_as_percent_of_the_mean_size": 2.6, "mean_absolute_difference_in_changes_between_members_as_percent_of_their_mean_size": 4.6}, "r²SCAN-D4 against ωB97M-V": {"on_each_member's_sign": {"agree": 3, "disagree": 0}, "on_each_pair's_order": {"agree": 3, "disagree": 0}, "mean_difference": 0.0167, "mean_absolute_difference_as_percent_of_the_mean_size": 1.3, "mean_absolute_difference_in_changes_between_members_as_percent_of_their_mean_size": 12.0}, "B2GP-PLYP-D3(BJ) against ωB97M-V": {"on_each_member's_sign": {"agree": 3, "disagree": 0}, "on_each_pair's_order": {"agree": 3, "disagree": 0}, "mean_difference": 0.03, "mean_absolute_difference_as_percent_of_the_mean_size": 0.6, "mean_absolute_difference_in_changes_between_members_as_percent_of_their_mean_size": 3.7}, "CCSD(T) against ωB97M-V": {"on_each_member's_sign": {"agree": 3, "disagree": 0}, "on_each_pair's_order": {"agree": 3, "disagree": 0}, "mean_difference": 0.123, "mean_absolute_difference_as_percent_of_the_mean_size": 1.7, "mean_absolute_difference_in_changes_between_members_as_percent_of_their_mean_size": 2.3}}}, {"quantity": "the adiabatic electron affinity, in eV", "methods_and_checks": ["Single points in PySCF, in a triple-zeta basis with diffuse functions (quadruple zeta for CCSD(T)), on ωB97X-D3(BJ) structures, with a shared spin–orbit shift and, unless the value is vertical, zero-point energy. A member may never have been made. Each ion has the lowest form that any start reached. Other isomers weren't searched for, and may lie lower. The check that follows covers only the members that are marked as within it. On 36 measured adiabatic electron affinities of transition metals' compounds (mostly oxides and carbonyls, with only two halides), ωB97M-V is off by a mean of 0.20 eV (9.8%), which passes the limit of 12% that was set beforehand, as do its trends."], "members": [{"member": "WF3", "note": "The doublet of WF3 lies too close to its quartet to be sure of its spin.", "ωB97M-V": 1.26, "PBE0-D3(BJ)": 1.09, "r²SCAN-D4": 1.11, "B2GP-PLYP-D3(BJ)": 1.25, "CCSD(T)": 1.31}, {"member": "WF2(OH)", "note": "The doublet of WF2(OH) lies too close to its quartet to be sure of its spin.", "ωB97M-V": 1.09, "PBE0-D3(BJ)": 0.96, "r²SCAN-D4": 0.99, "B2GP-PLYP-D3(BJ)": 1.1, "CCSD(T)": 1.18}, {"member": "W(OH)3", "note": "The doublet of W(OH)3 lies too close to its quartet to be sure of its spin. In the reference determinant of B2GP-PLYP-D3(BJ), W(OH)3⁻ is a mixture of spins (⟨S²⟩ is 2.36, against 2.00 for a pure triplet), which makes B2GP-PLYP-D3(BJ) less sure.", "ωB97M-V": 0.84, "PBE0-D3(BJ)": 0.75, "r²SCAN-D4": 0.79, "B2GP-PLYP-D3(BJ)": 0.82, "CCSD(T)": 0.98}], "agreement": {"margin": 0.05, "all methods": {"on_each_member's_sign": {"agree": 3, "disagree": 0}, "on_each_pair's_order": {"agree": 3, "disagree": 0}}, "PBE0-D3(BJ) against ωB97M-V": {"on_each_member's_sign": {"agree": 3, "disagree": 0}, "on_each_pair's_order": {"agree": 3, "disagree": 0}, "mean_difference": -0.13, "mean_absolute_difference_as_percent_of_the_mean_size": 12.2, "mean_absolute_difference_in_changes_between_members_as_percent_of_their_mean_size": 19.0}, "r²SCAN-D4 against ωB97M-V": {"on_each_member's_sign": {"agree": 3, "disagree": 0}, "on_each_pair's_order": {"agree": 3, "disagree": 0}, "mean_difference": -0.1, "mean_absolute_difference_as_percent_of_the_mean_size": 9.4, "mean_absolute_difference_in_changes_between_members_as_percent_of_their_mean_size": 23.8}, "B2GP-PLYP-D3(BJ) against ωB97M-V": {"on_each_member's_sign": {"agree": 3, "disagree": 0}, "on_each_pair's_order": {"agree": 3, "disagree": 0}, "mean_difference": -0.00667, "mean_absolute_difference_as_percent_of_the_mean_size": 1.3, "mean_absolute_difference_in_changes_between_members_as_percent_of_their_mean_size": 7.1}, "CCSD(T) against ωB97M-V": {"on_each_member's_sign": {"agree": 3, "disagree": 0}, "on_each_pair's_order": {"agree": 3, "disagree": 0}, "mean_difference": 0.0933, "mean_absolute_difference_as_percent_of_the_mean_size": 8.8, "mean_absolute_difference_in_changes_between_members_as_percent_of_their_mean_size": 21.4}}}, {"quantity": "the peak of the total cross section for ionisation by electrons, in Å²", "methods_and_checks": ["The binary-encounter-Bethe (BEB) model, on PySCF's Hartree–Fock orbitals with its threshold moved to DFT's ionisation energy, or on G₀W₀'s levels from ωB97X-D3(BJ). Both have core potentials beyond Ne. On 1 measured peak cross section of a transition metal's compound, BEB on Hartree–Fock's levels is off by 0.30 Å² (2.0%), but that is too few to judge."], "members": [{"member": "WF3", "note": "The doublet of WF3 lies too close to its quartet to be sure of its spin.", "BEB on Hartree–Fock's levels": 7.23, "BEB on G₀W₀'s levels": 8.54}, {"member": "WF2(OH)", "note": "The doublet of WF2(OH) lies too close to its quartet to be sure of its spin.", "BEB on Hartree–Fock's levels": 7.98, "BEB on G₀W₀'s levels": 9.65}, {"member": "W(OH)3", "note": "The doublet of W(OH)3 lies too close to its quartet to be sure of its spin.", "BEB on Hartree–Fock's levels": 10.5, "BEB on G₀W₀'s levels": 12.2}], "agreement": {"BEB on G₀W₀'s levels against BEB on Hartree–Fock's levels": {"on_each_member's_sign": {"agree": 3, "disagree": 0}, "on_each_pair's_order": {"agree": 3, "disagree": 0}, "mean_difference": 1.56, "mean_absolute_difference_as_percent_of_the_mean_size": 18.2, "mean_absolute_difference_in_changes_between_members_as_percent_of_their_mean_size": 11.9}}}, {"quantity": "the mean static electronic polarisability, in Å³", "methods_and_checks": ["ωB97M-V without its VV10 term, in PySCF, with all electrons in x2c-TZVPPall and diffuse functions. The polarisability is the electronic part alone, from the dipole in small static fields. The check that follows covers only the members that are marked as within it. On 16 measured polarisabilities (of hydrides, halides, three metallocenes and OsO4), ωB97M-V is off by a mean of 0.31 Å³ (3.6%), which passes the limit of 6% that was set beforehand, as do its trends."], "members": [{"member": "WF3", "note": "The doublet of WF3 lies too close to its quartet to be sure of its spin.", "ωB97M-V": 5.88}, {"member": "WF2(OH)", "note": "The doublet of WF2(OH) lies too close to its quartet to be sure of its spin.", "ωB97M-V": 6.68}, {"member": "W(OH)3", "note": "The doublet of W(OH)3 lies too close to its quartet to be sure of its spin.", "ωB97M-V": 8.37}]}]}